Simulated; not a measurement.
{"step": "SiH(CH3)3* → SiH(CH3)2* + CH3*", "covered_by": "hfac*, 2 in the cell, or 1.3 a nm²", "abbreviations": {"hfac": "hexafluoroacetylacetonate, C5HO2F6"}, "face": "Ru(0001)", "about": "Part of a network of reactions for the thermal atomic layer deposition of Ru on itself. The slab was cut from the crystal at rev-vdW-DF2's lattice (a = 2.711, c = 4.276 Å), and is 6.4 Å thick, with its lowest 50% of atoms held. In rev-vdW-DF2's tests of this slab with Cl, CO and an adatom, a finer k-mesh than the energies' moved an energy of adsorption by up to 0.01 eV (0.5%), a wider cell (where the site was the same) by 0.01 eV (0.6%), and more held layers by 0.07 eV (3.3%), where the percentages are of those energies' mean size.", "method": "Plane-wave PAW DFT in our DFT code. rev-vdW-DF2 made the structures and vibrations, from starts that learned potentials proposed, and r²SCAN+rVV10, optB88-vdW and RPBE are single points on those structures. optB88-vdW is close kin to rev-vdW-DF2, so their agreement shows little. RPBE has no dispersion, so it binds large fragments too weakly, to the slab and to each other. A star marks what is adsorbed. Energies are electronic, with no zero-point energy unless they say so. PET-MAD ran with D3 dispersion. The slab is Ru100, with its lowest 50 atoms held, in a cell of 1.59 nm² by 27.5 Å, with a dipole correction. Its k-mesh is 2×2 shifted for structures and 3×3 shifted for energies, which are extrapolated from a Gaussian smearing of 0.2 eV. Each energy had a search for lower electronic states. rev-vdW-DF2's also tested for a magnet, and the other methods have spin only where it found one. In a bond or a structure the slab's atoms are marked (s) and the layer's (l), and z is from the slab's highest atom under the layer alone. Atoms count as bonded within 1.22 times the sum of their covalent radii plus 0.1 Å, and hollows of different stacking aren't told apart. Wavenumbers are with the slab held still, so by the reduced mass the stretch of a bond to one of its atoms is too low, by up to about half where that atom is much the lighter. The layer is held still too, so the stretch of a heavy atom's bond to one of its light atoms can be several times too low. The layer's copies are spectators, and whatever the equation names is added to them. Every structure has that same count, which stay whole on the slab but are arranged anew, and its energy is taken against the layer alone, as its own search arranged it, which needn't be the lowest way. What is added can squeeze the spectators into the rest of a small cell, which can cost more than on a wide face at this coverage. Only a metal atom that is added, bare or in a complex, may bond to spectators, and not if one of its ligands is their like. Any other bond to one counts as another species, and so as another step. Whether such a layer would form, or last at a process's temperature, isn't tested here. Each reactant and product is at its lowest found, in a cell of its own with the whole layer. But SiH(CH3)3* was sought by landing the free molecule, so a lower form may lie behind a barrier. A path may pass through such a form, and the values still count from the given one.", "the_layer_alone_in_rev-vdW-DF2": {"copies_by_their_bonds": {"C to 1 Ru (×2); C to 2 Ru; O to 2 Ru (×2)": 2}}, "search": "The learned potential PET-MAD began 36 scans and 80 guesses with the bonds half made, tried tops in 128 further arrangements of the spectators, and refined the lowest. DFT tried 2 of its lowest paths, and a lower one may exist. Moves between sites, of the spectators too, are taken to be faster than the step.", "known_errors": ["Against 15 barriers of small molecules on Ru, Rh, Ir and NiAl, derived from measurements (three are those of functionals that match molecular beams, one of them RPBE), the mean absolute error was 0.41 eV (46% of the mean size) in rev-vdW-DF2, 0.50 (55%) in r²SCAN+rVV10, 0.35 (39%) in optB88-vdW and 0.16 (18%) in RPBE. On average rev-vdW-DF2 put the 7 from the gas 0.56 eV (77%) too low, the 5 splittings on the surface 0.29 eV (31%) too low and the 3 recombinations 0.28 eV (22%) too high. In rev-vdW-DF2, 29 differences between them of over 0.2 eV (0.87 on average) were 58% off, and 86% had the right sign. So rev-vdW-DF2 missed our pass mark (0.2 eV and 25%, with differences under 50% off and 85% right in sign). RPBE met it. Trends between faces are barely tested. No measured case had a halogen, a precursor or a large ligand, or was on Mo or a silicide.", "That check is of clean faces. Among spectators only two values were checked, water's binding among O on Ru and CO's barrier to burning among O on Rh (with 0.44 of a layer, against the measured 0.5), and the mean absolute error was 0.18 eV (20% of the mean size) in rev-vdW-DF2, 0.33 (37%) in r²SCAN+rVV10, 0.18 (21%) in optB88-vdW and 0.27 (30%) in RPBE. These are too few for a pass.", "A lower arrangement may exist. A fragment that is no step's reactant has seldom had such a start.", "Of 161 random states and tops on covered faces, a search twice as long from another seed found one lower by over 0.1 eV for 29 (18%), by 1.12 eV at most, and only a higher one for 25. It found one for 1 of the 2 that had none.", "In 14 random cases with no spin in the narrower cells, VASP's r²SCAN+rVV10 gave the saddles' heights over their two ends within 0.008 eV of this program's on average (1.0% of their mean size), and 0.04 eV at worst."], "outcome": "On the lowest proposed path DFT couldn't converge this step's saddle, so the barrier is only an estimate, which may be too high or too low. The top is no stationary point: DFT relaxed it with its reacting coordinates held where PET-MAD's path was highest, and with springs on any other bond within the adsorbate that was about to part. ", "in_rev-vdW-DF2": {"apart": {"SiH(CH3)3*": "H to 1 Ru", "CH3*": "C to 3 Ru"}, "at_the_top": {"bonds_to_the_slab_Å": {"Si5–Ru(s)": [2.4, 2.72, 2.88], "H6–Ru(s)": [1.66], "C7–Ru(s)": [2.42], "H14–Ru(s)": [1.99]}, "own_bonds_Å": {"C1–Si5": 1.89, "Si5–H6": 1.78, "Si5–C7": 2.1, "Si5–C11": 1.91}, "bader_charge_e": 0.17, "bader_charges_e": {"C1": -0.69, "Si5": 2.19, "C7": -0.62, "C11": -0.73}, "work_function_eV": {"the_layer_alone": 5.59, "with_it": 5.25}, "wavenumbers_cm-1": "55i 21 102 119 184 187 217 226 231 250 273 283 312 352 587 623 660 685 721 742 799 825 861 1177 1225 1272 1301 1311 1370 1396 1411 1427 1839 2531 2656 2934 2944 2957 3008 3013 3043 3054", "to_the_nearest_spectators_Å": ["H14–F(l) 2.29", "H9–O(l) 2.75"], "structure_Å": "C1 0.00 0.00 3.65; H2 -0.09 -0.69 4.51; H3 0.86 0.67 3.83; H4 -0.91 0.61 3.59; Si5 0.27 -0.98 2.06; H6 0.98 0.54 1.45; C7 -1.32 -2.32 2.37; H8 -0.83 -2.99 3.10; H9 -1.91 -3.02 1.72; H10 -2.05 -1.66 2.86; C11 1.84 -1.97 2.48; H12 1.55 -2.70 3.25; H13 2.59 -1.28 2.89; H14 2.45 -2.63 1.77; Ru(s) -0.97 -2.22 -0.02; Ru(s) 1.78 -2.23 -0.05; Ru(s) 0.42 0.14 -0.06; F(l) 3.51 -4.44 2.71; O(l) -1.83 -5.76 1.66"}}, "notes": ["Some of the clean face's values are from a cell of another width.", "Where a top lies below the reactants or the products, the barrier is only the rise to the higher of those.", "In RPBE the reactant lies above the free molecule at this structure, so barriers and rates from that state mean little there."], "doubts": ["The barrier to getting through the layer from the gas has no estimate here, and may be what limits this step.", "Some of these results are doubtful; see the notes after them."], "notes_on_the_results": {"doubts": ["In rev-vdW-DF2 3 of 5 starts of SiH(CH3)3* didn't stay as they were. The lowest of those became Si(CH3)3* + H*, 0.52 eV below the given state, which may be short-lived.", "On PET-MAD 7 of 56 starts of SiH(CH3)3* broke up, so it may split where it reaches the slab, as most of those starts put it in a ready hole in the layer. Its state is only the lowest that stayed whole.", "Another path has a saddle in rev-vdW-DF2, at +2.30 eV from this top."]}, "run_times": ["a search for a fragment's layers with the learned potential PET-MAD (212 atoms): 6,185 s on 16 vCPUs (AMD EPYC).", "anneals by molecular dynamics, and relaxations with a learned potential, and not DFT (128 atoms): 89 s on one shared H100.", "relaxations with a learned potential, and not DFT (128 atoms): 2 s on one shared H100.", "rev-vdW-DF2 relaxation of a slab in our DFT code, 4 runs (128 atoms): 179 to 399 s each on 16 vCPUs (AMD EPYC, Intel Xeon).", "a run of our DFT code that needed more memory, 2 runs (128 to 142 atoms): 363 to 1,362 s each on 16 vCPUs (AMD EPYC, Intel Xeon).", "rev-vdW-DF2 single point on a slab in our DFT code, with a search for lower electronic states, 2 runs (128 to 142 atoms): 447 to 567 s each on 32 vCPUs (AMD EPYC).", "a search for a fragment's poses with the learned potential PET-MAD (114 atoms): 899 s on 16 vCPUs (Intel Xeon).", "a search for a step's saddles with the learned potential PET-MAD, 2 runs (114 to 142 atoms): 2,611 to 6,862 s each on 16 vCPUs (Intel Xeon).", "a search for a fragment's poses among spectators with the learned potential PET-MAD (142 atoms): 1,076 s on 16 vCPUs (Intel Xeon).", "rev-vdW-DF2 search for a saddle and its ends in our DFT code, with the learned potential PET-MAD choosing the steps (142 atoms): 4,543 s on 16 vCPUs (Intel Xeon).", "r²SCAN+rVV10 single point on a slab in our DFT code, with a search for lower electronic states, 2 runs (128 to 142 atoms): 684 to 1,079 s each on 16 vCPUs (Intel Xeon).", "optB88-vdW single point on a slab in our DFT code, with a search for lower electronic states, 2 runs (128 to 142 atoms): 216 to 308 s each on 16 vCPUs (Intel Xeon).", "RPBE single point on a slab in our DFT code, with a search for lower electronic states, 2 runs (128 to 142 atoms): 262 to 292 s each on 16 vCPUs (Intel Xeon).", "rev-vdW-DF2 single point on a slab in our DFT code, with a search for lower electronic states (128 atoms): 91 s on 16 vCPUs (AMD EPYC).", "rev-vdW-DF2 force constants of an adsorbate by finite differences in our DFT code, 3 runs (142 atoms): 1,132 to 2,052 s each on 16 vCPUs (Intel Xeon)."]}